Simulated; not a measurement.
{"formula": "NbRh2Pt6", "space_group": "P4_2/mnm", "property": "relaxed structure and formation energy", "method": {"name": "r²SCAN", "program": "our DFT code", "known_error": "On alloys and other crystals with few anions or none in our tests, it missed measured formation enthalpies by 0.05 eV per atom and volumes by 1.5% on average. Its competing phases and elements may have used any of our builds. Put on one zero, their energies agreed within 0.13 meV per atom in nine of ten, but about one magnetic run in fifty ended in another state."}, "notes": ["A learned potential took the relaxation's first steps, and DFT finished it. No distortion of lower symmetry was looked for, except any that an order of spins or orbitals brings, so the crystal may be unstable against one.", "The values with spin–orbit coupling rest on a further run, with no atom moved. All the others leave it out. In our tests on six compounds, our DFT code and VASP differed by 0.01 eV per atom on average in the coupling's effect on the formation energy.", "The hull is built from a list of measured and predicted phases of these elements, in the same method. Most of those were relaxed by a learned potential and then loosely by DFT, which in a few left the potential's cell as it was.", "In our tests the cohesive energies of 22 transition metals missed by 0.4 eV per atom on average, and a compound carries its elements' errors in proportion.", "The states at the Fermi level are averaged over about 0.1 eV.", "A label such as Pt1 counts that element's sites, in the structure's order.", "The formation energy is relative to bcc Nb, fcc Rh and fcc Pt.", "Our list of phases has no other structure of this formula, so none was compared."], "structure": {"cell": {"a": 8.336, "c": 3.904}, "sites": [["Nb", "2a", 0, 0, 0], ["Rh", "4f", 0.339, 0.339, 0], ["Pt", "4g", 0.3372, 0.6628, 0], ["Pt", "8i", -0.0002, 0.6711, 0]], "relaxed_in": "r²SCAN", "before_relaxation": {"source": "a calculated one from the Alexandria database", "space_group": "P4_2/mnm", "cell": {"a": 8.4, "c": 3.942}, "sites": [["Nb", "2a", 0, 0, 0], ["Rh", "4f", 0.3385, 0.3385, 0], ["Pt", "4g", 0.3369, 0.6631, 0], ["Pt", "8i", 0.0001, 0.6704, 0]]}}, "values": {"formation_energy_eV_per_atom": -0.405, "energy_above_hull_meV_per_atom": 0, "cohesive_energy_eV_per_atom": 6.12, "band_gap_eV": 0.0, "states_at_fermi_level_per_eV_per_atom": 0.96, "unenhanced_sommerfeld_coefficient_mJ_per_K2_per_mol_of_atoms": 2.25, "density_g_per_cm3": 17.99, "volume_Å3_per_atom": 15.07, "magnetic_order": "none", "formation_energy_with_spin_orbit_eV_per_atom": -0.391, "band_gap_with_spin_orbit_eV": 0.0, "states_at_fermi_level_with_spin_orbit_per_eV_per_atom": 0.95, "dimensions_of_bonding": 3, "is_polar": false, "nearest_neighbours_Å": {"Rh–Pt": 2.7, "Nb–Rh": 2.72, "Nb–Pt": 2.74}, "neighbours": {"Nb": "4 Rh at 2.72 Å and 8 Pt at 2.74 Å [cuboctahedron]", "Rh": "10 Pt at 2.70 to 2.85 Å and 2 Nb at 2.72 Å [cuboctahedron]", "Pt1": "4 Rh (2 at 2.70 and 2 at 2.85 Å), 2 Nb at 2.74 Å and 6 Pt (4 at 2.75 and 2 at 2.81 Å) [cuboctahedron]", "Pt2": "1 Nb at 2.74 Å, 8 Pt (2 at 2.75, 5 at 2.81 and 1 at 2.85 Å) and 3 Rh (2 at 2.75 and 1 at 2.83 Å) [cuboctahedron]"}, "shortest_distances_of_other_pairs_Å": {"Rh–Rh": 3.8, "Nb–Nb": 3.9}, "lowest_mixture_of_other_formulas": [{"formula": "NbPt8", "space_group": "I4/mmm", "share_of_atoms": 0.5, "formation_energy_eV_per_atom": -0.415, "structure_is_by_analogy": true}, {"formula": "NbRh4Pt4", "space_group": "I4/mmm", "share_of_atoms": 0.5, "formation_energy_eV_per_atom": -0.368, "structure_is_by_analogy": true}], "energy_above_that_mixture_meV_per_atom": -13}, "notes_on_the_results": {"notes": ["The relaxed crystal is itself among the listed phases, one from Alexandria.", "No lower state came from starting with parallel or opposed spins. The first, coarse run had moments, which died in the relaxation."]}, "run_times": {"relaxation_and_ground_state": ["The learned potential PET-MAD, first guess at the structure, which DFT may not use (18 atoms): 13 s on 4 vCPUs (AMD EPYC).", "Our DFT code, r²SCAN single point, 12 runs (18 atoms): from 10 s (160 k-points, light settings) to 61 s (108 k-points, spin-polarised, light settings) on 4 vCPUs, summing to 6.4 min.", "Our DFT code, r²SCAN single point, 10 runs: from 7 s (18 atoms, 350 k-points) to 65 s (36 atoms, 80 k-points, spin-polarised, light settings) on 16 vCPUs, summing to 5.0 min.", "Our DFT code, r²SCAN relaxation, 3 runs (18 atoms): from 10 s (350 k-points, 3 steps) to 33 s (160 k-points, spin-polarised, 4 steps) on 16 vCPUs, summing to 68 s.", "Our DFT code, r²SCAN single point with band energies (18 atoms, 160 k-points, bands at 109 k-points): 20 s on 16 vCPUs (Intel Xeon).", "Our DFT code, r²SCAN single point with density of states (18 atoms, 64 k-points, 512-point k-mesh for the density of states): 11 s on 16 vCPUs (AMD EPYC).", "Our DFT code, r²SCAN+SOC single point with density of states (18 atoms, 64 k-points, 512-point k-mesh for the density of states): 99 s on 16 vCPUs (Intel Xeon).", "Together these used 2.7 vCPU-hours."]}}